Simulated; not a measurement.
{"formula": "RaV2(P2O7)2", "space_group": "P-1", "property": "electric field gradients and quadrupole couplings", "method": {"name": "r²SCAN+U (U = 1 eV on V)", "program": "dft", "known_error": "In our tests on 74 crystals, none a known magnet or with a U, 83 quadrupole couplings lay typically 10% from the measured ones, but small ones can be far off, and in four salts with nearly degenerate d orbitals Fe's Mössbauer splittings were mostly 1.6 to 3 times too large."}, "notes": ["The gradients are for atoms at rest. Vzz is the tensor's principal value of largest size. A coupling is the size of eQVzz/h, for the isotope's tabulated quadrupole moment Q (Stone, IAEA, INDC(NDS)-0833, 2021). A site's number counts its element's sites in the structure's order.", "We haven't compared a gradient at Ra with measurement, so the known error doesn't cover it.", "The gradients are those of the magnetic state, whose order, uneven filling of the orbitals or slight distortion can give a site a gradient or an asymmetry that the structure's symmetry forbids. Where it makes a site's atoms differ, the largest is given. An NQR line leaves out the hyperfine field of that order, which would split it.", "The values leave out spin–orbit coupling.", "The remaining notes are on the crystal's structure and ground state.", "Nearly all the compounds of Ra from which the hull is built are copies of like elements' compounds, so a missing competing phase is likelier than usual.", "In our tests on oxides, the gap in r²SCAN with a U missed measured ones by 0.5 eV on average, and was about as often too wide as too narrow.", "r²SCAN+U can choose the wrong magnetic order, or give one to a crystal that really has none."], "caution": "The crystal's structure or ground state is in some doubt; see the notes after the results.", "values": {"sites": {"Ra": {"Vzz_1e21_V_per_m2": 32.7, "asymmetry": 0.65}, "V": {"Vzz_1e21_V_per_m2": -8.33, "asymmetry": 0.21, "Vzz_axis": "at 68° to its shortest bond (to O)", "isotope": "51V", "quadrupole_coupling_size_MHz": 10.5, "highest_NQR_line_MHz": 2.23}, "P1": {"Vzz_1e21_V_per_m2": 4.19, "asymmetry": 0.16}, "P2": {"Vzz_1e21_V_per_m2": 5.28, "asymmetry": 0.15}, "O1": {"Vzz_1e21_V_per_m2": 9.38, "asymmetry": 0.08, "isotope": "17O", "quadrupole_coupling_size_MHz": 5.81, "highest_NQR_line_MHz": 1.74}, "O2": {"Vzz_1e21_V_per_m2": 9.21, "asymmetry": 0.36, "isotope": "17O", "quadrupole_coupling_size_MHz": 5.7, "highest_NQR_line_MHz": 1.67}, "O3": {"Vzz_1e21_V_per_m2": 12.7, "asymmetry": 0.53, "isotope": "17O", "quadrupole_coupling_size_MHz": 7.88, "highest_NQR_line_MHz": 2.25}, "O4": {"Vzz_1e21_V_per_m2": 9.02, "asymmetry": 0.43, "isotope": "17O", "quadrupole_coupling_size_MHz": 5.59, "highest_NQR_line_MHz": 1.62}, "O5": {"Vzz_1e21_V_per_m2": 8.69, "asymmetry": 0.36, "isotope": "17O", "quadrupole_coupling_size_MHz": 5.38, "highest_NQR_line_MHz": 1.57}, "O6": {"Vzz_1e21_V_per_m2": 9.41, "asymmetry": 0.08, "isotope": "17O", "quadrupole_coupling_size_MHz": 5.83, "highest_NQR_line_MHz": 1.75}, "O7": {"Vzz_1e21_V_per_m2": 9.96, "asymmetry": 0.3, "isotope": "17O", "quadrupole_coupling_size_MHz": 6.17, "highest_NQR_line_MHz": 1.82}}}, "structure": {"cell": {"a": 6.192, "b": 6.347, "c": 7.982, "alpha": 96.72, "beta": 100.91, "gamma": 105.45}, "sites": [["Ra", "1a", 0, 0, 0], ["V", "2i", 0.3793, 0.6919, 0.2319], ["P", "2i", 0.1863, 0.4719, 0.8102], ["P", "2i", 0.4844, 0.2456, 0.3346], ["O", "2i", 0.0612, 0.6694, 0.2584], ["O", "2i", 0.2233, 0.6429, 0.9709], ["O", "2i", 0.2579, 0.6065, 0.6622], ["O", "2i", 0.3188, 0.3609, 0.2454], ["O", "2i", 0.334, 0.3144, 0.8397], ["O", "2i", 0.4365, 0.021, 0.2215], ["O", "2i", 0.4796, 0.2344, 0.5208]], "relaxed_in": "r²SCAN+U (U = 1 eV on V)", "starting_structure": "a guess, made by putting other elements into another crystal's structure, with its cell estimated from like compounds, by learned potentials and a fit to DFT's volumes"}, "ground_state": {"method": "r²SCAN+U", "program": "dft", "energy_above_hull_meV_per_atom": 0, "magnetic_order": "ferromagnetic", "kind_of_order_is_decided_in_this_method": false}, "notes_on_the_results": {"notes": ["By Löwdin's projections, V's d orbitals hold 3.14 electrons, and dxy + dx²−y² − (dxz + dyz)/2 − dz² is −0.61, with z along the axis of Vzz. These counts move charge from anions to cations, so they compare only between sites with like neighbours, and to about 0.03 electron. A positive imbalance makes Vzz more positive, but uneven p orbitals, which aren't counted, often outweigh it.", "The remaining notes are on the crystal's structure and ground state.", "The magnetic order is undecided, since the lowest states are too close to rank with confidence.", "The gap depends on the order: in r²SCAN+U and on the same k-points, another state, with opposed spins and no net moment, has a gap that is 0.18 eV wider.", "The electrons with a U may settle in several states, and this is the lowest that a search found in this cell."]}, "run_times": {"this_property": ["r²SCAN+U single point with electric field gradients (21 atoms, 144 k-points, spin-polarised): 30 s on 16 vCPUs (AMD EPYC).", "r²SCAN+U single point (21 atoms, 144 k-points, spin-polarised): 34 s on 16 vCPUs (AMD EPYC).", "Together these used 17 vCPU-minutes."]}}